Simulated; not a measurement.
{"property": "how strain changes a hop's barrier", "host": "anatase TiO2", "formula": "TiO2", "defect": "an interstitial N", "symbol": "N_i", "method": "Plane-wave PAW DFT, in a supercell of 162 sites with one k-point away from Γ, Gaussian smearing of 0.01 eV and no symmetry, at 0 K and without vibrations, dispersion or spin–orbit coupling. The starts are the lowest form and the highest saddle of the lowest path for long-range travel that a search with elastic bands had found in r²SCAN, without strain and with an older build. r²SCAN relaxed the atoms to 0.005 eV/Å without strain, and to 0.01 at each strain of the series. The saddle, to twice those forces, came from a minimum-mode search that tested its curvature and order once but not its ends, and was mostly followed by relaxations across that mode and our own Newton steps along it. HSE06 and PBEsol each moved the atoms again, without strain. Each method has its own lattice and elastic constants, and its cutoff's middle is 570 eV in r²SCAN, 510 eV in HSE06 and 510 eV in PBEsol. Each relaxed cell was searched for lower electronic states. A strained one starts from the unstrained structure and magnetic order, so another form may come lower under strain. Dipoles come from the stress less the perfect supercell's, averaged over the defect's own symmetry. Charged formation energies have Kumagai and Oba's correction, with r²SCAN's static permittivity and its slope in the strain. Their dipoles take the band edge's own slope, in place of the program's estimated offset. A barrier is a plain difference of energies.", "known_error": "This kind missed its check against measurements. The main methods missed five measured migration volumes, all small, by 93% of their mean size on average. Only one was in a host with a gap, germanium, where r²SCAN has the right sign but over twice the size. No saddle's anisotropy was checked. A migration volume can depend on the supercell's size, mostly in oxides and Ge. In r²SCAN a larger supercell changed 13 of 77 migration volumes by over 10% and 0.5 Å³, with a median of 19% among those. Ten of them were among the 32 in oxides, and two among the five in Ge.", "definitions": "Strain and stress are positive in tension. The conventional cell's a lies along x and its b in the plane of x and y, and tensors are listed as xx, yy, zz, yz, xz and xy. The elastic dipole is minus the formation energy's slope in the strain, with the atoms' chemical potentials fixed. The relaxation volume is that energy's slope in the pressure, where 1 Å³ is 6.24 meV/GPa. It's the crystal's change of volume at a fixed number of sites. An atom's listed neighbours are only its nearest, and may leave out bonds that are over about a tenth longer. A charged defect's values depend on where its electrons go, and have the Fermi level tied to the valence band's top unless they name the conduction band. Where a strain splits either edge, dipoles and slopes take its mean. The barrier is the saddle's energy over the lowest form's, which needn't lie beside it, and leaves out the defect's formation. The migration dipole is the saddle's less the mean over the lowest form's orientations, and a positive migration volume means that pressure raises the barrier. Under biaxial strain the crystal is a film on the named plane with a free face, and under uniaxial stress a bar along the named direction with free sides, both by linear elasticity. Slopes are for the printed orientation under each equivalent plane or direction. The series takes at each sign the one that lowers the energy most, as if the defect could turn, and does so for the form and the saddle separately, so it gives the easiest copy of this hop, which needn't be enough for long-range travel. The barrier's slopes hold only while a strain splits the lowest form's orientations by less than kT.", "notes": ["This host's static permittivity grows quickly under tension, and its inverse is extrapolated linearly, so charged states' values there are less sure.", "This charge needn't be the stable one at a given Fermi level.", "Without strain, one such path runs only within one plane, or any equivalent one, and the search found none as low that spreads further.", "At a biaxial strain of +2% in r²SCAN, the saddle may have changed its form, as an atom moved 0.38 Å."], "host_crystal": {"space_group": "I4_1/amd", "a_b_c_Å": {"r²SCAN": [3.777, 3.777, 9.581], "HSE06": [3.759, 3.759, 9.586], "PBEsol": [3.77, 3.77, 9.553]}, "volume_per_atom_Å3": {"r²SCAN": 11.39, "HSE06": 11.29, "PBEsol": 11.31}, "bulk_modulus_GPa": {"r²SCAN": 189, "HSE06": 201, "PBEsol": 181}, "elastic_constants_in_r²SCAN_GPa": {"C11": 363, "C12": 159, "C13": 152, "C33": 209, "C44": 51, "C66": 65}, "band_gap_eV": {"r²SCAN": 2.52, "HSE06": 3.71, "PBEsol": 2.1}, "gap_under_pressure_meV_per_GPa": {"r²SCAN": -3.4, "HSE06": -1.3, "PBEsol": -7.5}}, "lowest_form": {"charge": -1, "net_spin_μB": 0, "structure_in_r²SCAN": {"point_group_within_0.1_Å": "m", "in_words": "One N has 1 O at 1.44 Å and 3 Ti at 2.02 to 2.04 Å, and lies 0.64 Å from a site of O, which in the perfect crystal has 3 neighbours at a mean 1.95 Å. One O has 1 N at 1.44 Å and 3 Ti at 2.06 to 2.08 Å, and lies 0.80 Å from a site of O, which in the perfect crystal has 3 neighbours at a mean 1.95 Å.", "nearest_atoms_Å": ["O 0.00 0.72 0.02", "N 0.00 -0.72 -0.02", "Ti 1.86 -0.08 -0.45", "Ti -1.86 -0.08 -0.45", "Ti 0.00 -0.07 1.92"]}, "Bader_charges_and_volumes_in_r²SCAN": "N -0.69 e and 11.2 Å³; O -0.78 e and 10.4 Å³; the perfect host's O -1.19 e and 13.6 Å³; the perfect host's Ti +2.37 e and 6.9 Å³", "elastic_dipole_eV": {"r²SCAN": [4.8, 6.4, 3.4, 0.7, 0.0, 0.0], "HSE06": [5.1, 7.0, 3.8, 0.7, 0.0, 0.0], "PBEsol": [4.3, 5.9, 2.7, 0.7, 0.0, 0.0]}, "relaxation_volume_Å3": {"r²SCAN": 3.5, "HSE06": 3.7, "PBEsol": 3.0}, "relaxation_volume_with_the_Fermi_level_at_the_conduction_band_Å3": {"r²SCAN": 4.1, "HSE06": 3.9, "PBEsol": 4.2}}, "saddle": {"charge": -1, "net_spin_μB": 0, "structure_in_r²SCAN": {"point_group_within_0.1_Å": "1", "in_words": "One N lies between the sites, with 1 O at 1.67 Å, 1 Ti at 1.83 Å, 1 O at 1.96 Å and 2 Ti at 2.31 to 2.33 Å. One O lies between the sites, with 2 Ti at 1.93 to 1.96 Å, 1 N at 1.96 Å and 1 Ti at 2.11 Å. A site of O, which in the perfect crystal has 3 neighbours at a mean 1.95 Å, is empty, with 3 Ti at 1.75 to 1.92 Å from its middle.", "nearest_atoms_Å": ["O 0.92 -0.19 -0.20", "N -0.95 0.28 0.19", "O -1.90 1.53 0.75", "Ti 0.05 -1.79 0.42", "Ti 0.17 1.71 0.36", "Ti -0.01 -0.04 -1.91"]}, "Bader_charges_and_volumes_in_r²SCAN": "N -0.66 e and 11.2 Å³; O -1.01 e and 11.1 Å³", "elastic_dipole_eV": {"r²SCAN": [6.9, 1.9, 3.3, -0.1, 2.1, 2.2], "HSE06": [7.6, 2.6, 3.7, 0.0, 2.2, 2.1], "PBEsol": [5.8, 1.1, 2.3, -0.3, 2.0, 2.5]}, "relaxation_volume_Å3": {"r²SCAN": 3.1, "HSE06": 3.4, "PBEsol": 2.3}, "relaxation_volume_with_the_Fermi_level_at_the_conduction_band_Å3": {"r²SCAN": 3.7, "HSE06": 3.6, "PBEsol": 3.5}}, "hop": {"largest_moves_between_its_ends": "N by (1.2, -1.2, -0.9) Å", "barrier_eV": {"r²SCAN": 2.04, "HSE06": 2.23, "PBEsol": 1.9}, "migration_dipole_eV": {"r²SCAN": [1.3, -3.7, -0.1, -0.1, 2.1, 2.2], "HSE06": [1.5, -3.5, -0.1, 0.0, 2.2, 2.1], "PBEsol": [0.7, -4.0, -0.4, -0.3, 2.0, 2.5]}, "migration_volume_Å3": {"r²SCAN": -0.4, "HSE06": -0.4, "PBEsol": -0.7}, "slopes_of_the_barrier": {"meV_per_%_of_biaxial_strain": {"(0 0 1)": {"r²SCAN": 23, "HSE06": 19, "PBEsol": 27}}, "meV_per_%_of_strain_under_uniaxial_stress": {"[1 0 0]": {"r²SCAN": -21, "HSE06": -23, "PBEsol": -16}, "[0 1 0]": {"r²SCAN": 39, "HSE06": 38, "PBEsol": 39}}}, "classical_rates_with_an_assumed_prefactor_of_1e13_per_s": {"at_400_°C": {"log10_of_hops_per_s": {"r²SCAN": -2.3, "HSE06": -3.7, "PBEsol": -1.2}, "factor_at_1_GPa_of_pressure": {"r²SCAN": 1.0, "HSE06": 1.0, "PBEsol": 1.1}, "range_of_the_methods_in_decades": 2.5}}}, "agreement_of_the_methods": "Each of the defect's volumes and slopes has 3 methods. Of the 8 that aren't close to zero, they agree on every sign, and their range is a median 24% of the largest size.", "series_in_r²SCAN": {"hydrostatic_pressure": {"volume_change_%": [-1.5, 0.0, 1.5], "pressure_GPa": [2.9, 0.0, -2.78], "lowest_form": {"mean_distance_from_N_to_its_1_nearest_O_Å": [1.446, 1.444, 1.441]}, "saddle": {"mean_distance_from_N_to_its_1_nearest_O_Å": [1.662, 1.668, 1.676]}, "barrier_eV": [2.033, 2.042, 2.048]}, "biaxial_strain_on_(0 0 1)": {"strain_%": [-2.0, -1.0, 0.0, 1.0, 2.0], "stress_GPa": [-5.89, -2.97, 0.0, 3.04, 6.17], "volume_change_per_unit_strain": 0.54, "lowest_form": {"mean_distance_from_N_to_its_1_nearest_O_Å": [1.453, 1.448, 1.444, 1.439, 1.435]}, "saddle": {"mean_distance_from_N_to_its_1_nearest_O_Å": [1.684, 1.675, 1.668, 1.698, 1.726]}, "barrier_eV": [1.966, 2.011, 2.042, 2.045, 1.995]}, "uniaxial_stress_along_[1 0 0]_unless_another_is_named": {"strain_%": [-1.0, 0.0, 1.0], "stress_GPa": [-2.46, 0.0, 2.42], "volume_change_per_unit_strain": 0.22, "lowest_form": {"direction": ["[1 0 0]", null, "[0 1 0]"], "mean_distance_from_N_to_its_1_nearest_O_Å": [1.445, 1.444, 1.441]}, "saddle": {"direction": ["[0 1 0]", null, "[1 0 0]"], "mean_distance_from_N_to_its_1_nearest_O_Å": [1.673, 1.668, 1.67]}, "barrier_eV": [2.009, 2.042, 2.03]}}, "run_times": ["r²SCAN relaxation and search for lower states of the perfect supercell, in the DFT code (162 atoms): 199 s on 8 vCPUs (AMD EPYC).", "r²SCAN relaxation and search for lower states, in the DFT code (163 atoms): 370 s on 8 vCPUs (AMD EPYC).", "r²SCAN relaxations and searches for lower states under strain of the perfect supercell, in the DFT code, 4 runs (162 atoms): 384 to 749 s each on 8 vCPUs (AMD EPYC).", "r²SCAN relaxations and searches for lower states under strain, in the DFT code (163 atoms): 3,869 s on 8 vCPUs (Intel Xeon).", "r²SCAN saddle search and search for lower states, in the DFT code (163 atoms): 4,242 s on 8 vCPUs (Intel Xeon).", "r²SCAN saddle searches and searches for lower states under strain, in the DFT code (163 atoms): 8,424 s on 8 vCPUs (AMD EPYC 9755).", "HSE06 relaxation and search for lower states of the perfect supercell, in the DFT code (162 atoms): 39 s on one H200.", "HSE06 relaxation and search for lower states, in the DFT code (163 atoms): 39 s on one H100.", "HSE06 saddle search and search for lower states, in the DFT code (163 atoms): 122 s on one H100.", "PBEsol relaxation and search for lower states of the perfect supercell, in the DFT code (162 atoms): 100 s on 8 vCPUs (AMD EPYC).", "PBEsol relaxation and search for lower states, in the DFT code (163 atoms): 172 s on 8 vCPUs (Intel Xeon).", "PBEsol saddle search and search for lower states, in the DFT code (163 atoms): 280 s on 8 vCPUs (Intel Xeon)."]}